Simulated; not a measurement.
{"formula": "C16H15ClN2O", "space_group": "P-1", "property": "spin–orbit splittings at the band edges", "method": {"name": "r²SCAN with spin–orbit coupling", "program": "dft", "known_error": "In our tests on 11 semiconductors with no atom heavier than tellurium, r²SCAN's split-off energies were typically 5% under the measured ones (in Carrier and Wei, arXiv:cond-mat/0403409), while its gaps are usually too narrow, and its spin splittings have had only one test against measurement (Sakano et al., arXiv:1205.3005)."}, "notes": ["The bands, and so the gap, were made self-consistent with spin–orbit coupling, with no atom moved.", "The crystal has an inversion, which with time reversal keeps every level twofold, so no band's spins are split.", "Coordinates of k are in the reciprocal axes of the conventional cell."], "caution": "The crystal's structure or ground state is in some doubt; see the notes after the results.", "structure": {"cell": {"a": 7.471, "b": 10.434, "c": 9.847, "alpha": 101.61, "beta": 112.83, "gamma": 95.52}, "sites": [["C", "2i", -0.0007, 0.2649, 0.0019], ["C", "2i", 0.0533, 0.8607, 0.1115], ["C", "2i", 0.0762, 0.5777, 0.8176], ["C", "2i", 0.1062, 0.2881, 0.5455], ["C", "2i", 0.1267, 0.6956, 0.9288], ["C", "2i", 0.1417, 0.1209, 0.3416], ["C", "2i", 0.103, 0.5081, 0.2266], ["C", "2i", 0.179, 0.3541, 0.0496], ["C", "2i", 0.2214, 0.9515, 0.1576], ["C", "2i", 0.2528, 0.2253, 0.4942], ["C", "2i", 0.2299, 0.4741, 0.1591], ["C", "2i", 0.2727, 0.0777, 0.2661], ["C", "2i", 0.3837, 0.1624, 0.6155], ["C", "2i", 0.4415, 0.1667, 0.2989], ["C", "2i", 0.4274, 0.8704, 0.7669], ["C", "2i", 0.4836, 0.3059, 0.3916], ["H", "2i", 0.0081, 0.211, 0.5579], ["H", "2i", 0.0155, 0.3374, 0.463], ["H", "2i", 0.0247, 0.1604, 0.2636], ["H", "2i", 0.0535, 0.1176, 0.8417], ["H", "2i", 0.0657, 0.0356, 0.3597], ["H", "2i", 0.1768, 0.5546, 0.7653], ["H", "2i", 0.185, 0.3604, 0.6562], ["H", "2i", 0.1452, 0.6008, 0.3143], ["H", "2i", 0.2657, 0.7609, 0.9607], ["H", "2i", 0.294, 0.088, 0.6387], ["H", "2i", 0.3243, 0.932, 0.1064], ["H", "2i", 0.3699, 0.5388, 0.1917], ["H", "2i", 0.3894, 0.4285, 0.5273], ["H", "2i", 0.4703, 0.2384, 0.7223], ["H", "2i", 0.4869, 0.1142, 0.579], ["O", "2i", 0.3945, 0.6069, 0.6127], ["N", "2i", 0.3247, 0.9114, 0.821], ["N", "2i", 0.3771, 0.3308, 0.4731], ["Cl", "2i", 0.3468, 0.3165, 0.9724]], "relaxed_in": "r²SCAN+rVV10", "starting_structure": "a measured one from the Crystallography Open Database"}, "values": {"r²SCAN_gap_without_the_coupling_eV": 1.87, "r²SCAN_gap_with_the_coupling_eV": 1.87, "valence_top_at": "zone-boundary point k = (0, 0.5, −0.5)", "conduction_bottom_at": "zone-boundary point k = (0.5, −0.5, 0)", "valence_spin_splitting_meV": 0, "valence_spin_splitting_coefficient_α_eV_Å": 0, "conduction_spin_splitting_meV": 0, "conduction_spin_splitting_coefficient_α_eV_Å": 0}, "ground_state": {"method": "r²SCAN+rVV10", "program": "dft", "energy_above_hull_meV_per_atom": 227, "magnetic_order": "none"}, "notes_on_the_results": {"notes": ["Without the coupling, neither edge is a threefold level that lies clear of the other bands, so no split-off energy is given.", "The remaining notes are on the crystal's structure and ground state.", "Its volume ends 7% smaller and its cell's c ends 6% shorter than in the measured structure from which it began. The calculation leaves out thermal and zero-point expansion.", "In our tests on crystals of molecules, so narrow a gap in r²SCAN+rVV10 was typically 25 to 40% narrower than HSE06's, which may itself be too narrow."]}, "run_times": {"this_property": ["r²SCAN single point, 2 runs (70 atoms): 11 s (18 k-points) and 35 s (60 k-points) on 16 vCPUs (Intel Xeon).", "r²SCAN single point with band energies, 3 runs (70 atoms, 18 k-points): from 18 s (bands at 15 k-points) to 38 s (bands at 65 k-points) on 16 vCPUs (Intel Xeon), summing to 77 s.", "r²SCAN+SOC single point with band energies (70 atoms, 18 k-points, with a search for the band edges over many further k-points): 49 s on 16 vCPUs (Intel Xeon).", "Together these used 46 vCPU-minutes."]}}